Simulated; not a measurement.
{"step": "CH2CHCHCH* → CHCHCHCH* + H*", "face": "θ-CuAl₂(001)", "about": "Part of a network of reactions for the thermal atomic layer deposition of CuAl2 on itself. The slab was cut from the crystal at rev-vdW-DF2's lattice (a = 6.044, c = 4.870 Å), and is 7.1 Å thick, with its lowest 55% of atoms held and Al outermost. In rev-vdW-DF2 it had the lowest surface energy of 29 endings of 9 low-index faces that aren't polar, each in its smallest cell, at chemical potentials midway between those of the film's equilibria with its two neighbouring solids. In rev-vdW-DF2's tests of this slab with Cl, CO and an adatom, a finer k-mesh than the energies' moved an energy of adsorption by up to 0.07 eV (5.8%), a wider cell (where the site was the same) by 0.02 eV (1.8%), and more held layers by 0.10 eV (8.0%), where the percentages are of those energies' mean size. The film is taken to be this form of the crystal, though it may grow in another, or be amorphous.", "method": "Plane-wave PAW DFT in our DFT code. rev-vdW-DF2 made the structures and vibrations, from starts that learned potentials proposed, and r²SCAN+rVV10, optB88-vdW and RPBE are single points on those structures. optB88-vdW is close kin to rev-vdW-DF2, so their agreement shows little, and RPBE has no dispersion, so it binds large fragments too weakly. A star marks what is adsorbed. Each fragment is alone in its cell on a clean face, where a film that grows is crowded and rough. Energies are electronic, with no zero-point energy unless they say so. The slab is Al64Cu24, with its lowest 48 atoms held, in a cell of 1.46 nm² by 25 Å, with a dipole correction. Its k-mesh is 3×3 for structures and 3×3 for energies, which are extrapolated from a Gaussian smearing of 0.2 eV. Each energy had a search for lower electronic states. rev-vdW-DF2's also tested for a magnet, and the other methods have spin only where it found one. Wavenumbers are with the slab held still, so by the reduced mass the stretch of a bond to one of its atoms is too low, by up to about half where that atom is much the lighter. Reactants and products are each at their lowest found, and apart, from runs that aren't among those timed here. Atoms count as bonded within 1.22 times the sum of their covalent radii plus 0.1 Å, and hollows of different stacking aren't told apart.", "search": "The learned potential PET-MAD began 18 scans and 40 guesses with the bonds half made, and refined the lowest, which it also tried at 24 other places. Another learned potential climbed from 32 copies of the lowest tops. DFT tried 4 of the lowest paths, and a lower one may exist. Moves between sites and conformers are taken to be faster than the step. One calculator jumped between all these structures, which is the likely cause of any warning on its trajectory's energy.", "known_errors": ["Against 15 barriers of small molecules on Ru, Rh, Ir and NiAl, derived from measurements (three are those of functionals that match molecular beams, one of them RPBE), the mean absolute error was 0.41 eV (46% of the mean size) in rev-vdW-DF2, 0.50 (55%) in r²SCAN+rVV10, 0.35 (39%) in optB88-vdW and 0.16 (18%) in RPBE. On average rev-vdW-DF2 put the 7 from the gas 0.56 eV (77%) too low, the 5 splittings on the surface 0.29 eV (31%) too low and the 3 recombinations 0.28 eV (22%) too high. In rev-vdW-DF2, 29 differences between them of over 0.2 eV (0.87 on average) were 58% off, and 86% had the right sign. So rev-vdW-DF2 missed our pass mark (0.2 eV and 25%, with differences under 50% off and 85% right in sign). RPBE met it. Trends between faces are barely tested. No measured case had a halogen, a precursor or a large ligand, or was on Mo or a silicide.", "A random 162 steps were searched again on PET-MAD alone, about three times as hard and from another seed. In rev-vdW-DF2 its top was over 0.1 eV lower (about 14% of a typical barrier) in 24, and that much higher in 11. Only 10 of the lower ones were converged saddles that lead to the products, and those were at most 0.5 eV lower.", "As a test of the program alone, VASP made r²SCAN+rVV10 single points on the same structures for 1099 steps of smaller fragments without spin. Its barriers differed from our DFT code's by a mean 0.004 eV (0.6% of their mean size), and by at most 0.03."], "outcome": "The top is a saddle that was converged on DFT's forces, with a negative curvature along its mode. DFT relaxations from its two sides gave the structures before and after it. Those could stop at 0.05 eV/Å, so either may be a shelf and no true minimum.", "top_above_the_reactants_eV": {"rev-vdW-DF2": 1.33, "r²SCAN+rVV10": 1.37, "optB88-vdW": 1.31, "RPBE": 1.28, "range": "0.09 eV, 7% of their mean size (0.06 eV without RPBE)"}, "reaction_energy_eV": {"rev-vdW-DF2": 0.65, "r²SCAN+rVV10": 0.76, "optB88-vdW": 0.57, "RPBE": 0.64, "range": "0.19 eV, 29% of their mean size (0.19 eV without RPBE)", "signs": "agree"}, "rates": {"about": "By transition-state theory, at kT/h over the highest in free energy of the top and the two sides, with no tunnelling, diffusion or count of equivalent paths. Where two fragments meet, a constant is per site, and is to be multiplied by both coverages. The adsorbate's atoms vibrate harmonically on a rigid slab, with imaginary modes and those under 50 cm⁻¹ raised to that, which understates the entropy of what is loosely bound.", "°C": [200, 300, 400], "forward": {"rev-vdW-DF2_zero_point_change_to_the_top_eV": -0.16, "rev-vdW-DF2_prefactor_over_the_top_at_300_°C_per_s": "1.2e+13", "log10_rate_constant_per_s": {"rev-vdW-DF2": [0.5, 2.8, 4.4], "r²SCAN+rVV10": [0.1, 2.4, 4.1], "optB88-vdW": [0.8, 3.0, 4.5], "RPBE": [1.1, 3.3, 4.8], "range": [1.0, 0.9, 0.7], "range_without_RPBE": [0.7, 0.6, 0.4]}}, "backward": {"rev-vdW-DF2_zero_point_change_to_the_top_eV": -0.01, "rev-vdW-DF2_prefactor_over_the_top_at_300_°C_per_s": "1.7e+13", "log10_rate_constant_per_s": {"rev-vdW-DF2": [6.0, 7.3, 8.2], "r²SCAN+rVV10": [6.7, 7.9, 8.7], "optB88-vdW": [5.5, 6.9, 7.9], "RPBE": [6.6, 7.8, 8.6], "range": [1.2, 1.0, 0.8], "range_without_RPBE": [1.2, 1.0, 0.8]}}}, "in_rev-vdW-DF2": {"apart": {"CH2CHCHCH*": "C to 2 Al; C to 1 Al (×2)", "CHCHCHCH*": "C to 2 Al (×2); C to 1 Al", "H*": "H to 1 Al"}, "along_the_path": {"before": {"eV_against_the_top_on_the_structures_mesh": -1.07, "parting_C7–H9_Å": 1.11, "bonded": "C to 2 Al; C to 1 Al"}, "top": {"eV_against_the_top_on_the_structures_mesh": 0.0, "parting_C7–H9_Å": 1.75, "bonded": "C to 2 Al; C to 1 Al; H to 1 Al"}, "after": {"eV_against_the_top_on_the_structures_mesh": -0.31, "parting_C7–H9_Å": 2.89, "bonded": "C to 2 Al; C to 1 Al; H to 1 Al"}}, "at_the_top": {"bonds_to_the_slab_Å": {"C1–Al(s)": [2.04, 2.06], "C7–Al(s)": [1.99], "H9–Al(s)": [1.75]}, "own_bonds_Å": {"C1–H2": 1.11, "C1–C3": 1.43, "C3–H4": 1.1, "C3–C5": 1.39, "C5–H6": 1.1, "C5–C7": 1.4, "C7–H8": 1.1}, "bader_charge_e": -2.36, "bader_charges_e": {"C1": -1.19, "H2": -0.02, "C3": -0.02, "H4": 0.02, "C5": -0.02, "H6": 0.01, "C7": -0.64, "H8": 0.01, "H9": -0.51}, "work_function_eV": {"clean": 4.06, "with_it": 3.99}, "largest_move_of_a_slab_atom_Å": 0.47, "wavenumbers_cm-1": "783i 97 139 220 300 351 396 435 472 596 718 740 799 841 944 965 1108 1158 1201 1242 1303 1434 1478 2848 2979 3000 3025", "structure_Å": "C1 0.00 0.00 1.50; H2 -0.74 -0.80 1.69; C3 0.38 0.58 2.75; H4 -0.12 0.15 3.63; C5 1.28 1.60 3.06; H6 1.38 1.83 4.13; C7 2.08 2.31 2.16; H8 2.91 2.86 2.63; H9 1.55 3.93 1.75; Al(s) 1.20 -0.89 0.08; Al(s) -0.88 1.17 0.07; Al(s) 2.26 2.13 0.19; Al(s) 1.29 4.97 0.37"}}, "run_times": ["a search for a fragment's poses with the learned potential PET-MAD (97 atoms): 593 s on 16 vCPUs (AMD EPYC).", "a search for a step's saddles with the learned potential PET-MAD (97 atoms): 1,029 s on 16 vCPUs (Intel Xeon).", "rev-vdW-DF2 search for a saddle and its ends in our DFT code, with the learned potential PET-MAD choosing the steps, 2 runs (97 atoms): 669 to 1,051 s each on 16 vCPUs (AMD EPYC).", "rev-vdW-DF2 relaxation of a slab in our DFT code (88 atoms): 45 s on 16 vCPUs (AMD EPYC).", "rev-vdW-DF2 single point on a slab in our DFT code, with a search for lower electronic states, 3 runs (88 to 97 atoms): 29 to 278 s each on 16 vCPUs (AMD EPYC).", "r²SCAN+rVV10 single point on a slab in our DFT code, with a search for lower electronic states, 2 runs (88 to 97 atoms): 112 to 160 s each on 16 vCPUs (AMD EPYC).", "optB88-vdW single point on a slab in our DFT code, with a search for lower electronic states, 2 runs (88 to 97 atoms): 32 to 95 s each on 16 vCPUs (AMD EPYC, Intel Xeon).", "RPBE single point on a slab in our DFT code, with a search for lower electronic states, 2 runs (88 to 97 atoms): 34 to 40 s each on 16 vCPUs (AMD EPYC).", "searches for saddles and their ends with a learned potential, and not DFT (97 atoms): 21 s on one shared H100.", "rev-vdW-DF2 force constants of an adsorbate by finite differences in our DFT code, 2 runs (97 atoms): 540 to 656 s each on 16 vCPUs (AMD EPYC)."]}